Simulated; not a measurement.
{"formula": "Na3AsS3", "space_group": "P2_13", "property": "point defect", "of": {"defect": "As on S's site"}, "method": {"name": "r²SCAN supercell at one k-point, searched from several starting structures in PBEsol, corrected for its size, and set against HSE06's band edges", "program": "VASP 6.6.1, with our DFT code for the band edges and the permittivity, and pydefect 0.10.1 for the correction"}, "notes": ["The remaining notes are on the crystal's structure and ground state.", "The gap in r²SCAN is typically 20 to 30% too narrow, by our tests."], "caution": "Some of these results are doubtful; see the notes after them.", "structure": {"cell": {"a": 8.533}, "sites": [["Na", "4a", 0.0814, 0.0814, 0.0814], ["Na", "4a", 0.3115, 0.3115, 0.3115], ["Na", "4a", 0.8183, 0.8183, 0.8183], ["As", "4a", 0.5278, 0.5278, 0.5278], ["S", "12b", 0.0016, 0.2245, 0.3948]], "relaxed_in": "r²SCAN", "starting_structure": "a measured one from the Crystallography Open Database"}, "values": {"host_band_gap_eV": 3.43, "stable_charges": [3, 2, 1, 0, -1], "transition_levels": [{"charges": "+3/+2", "above_valence_band_eV": 0.05, "below_conduction_band_eV": 3.38}, {"charges": "+2/+1", "above_valence_band_eV": 0.46, "below_conduction_band_eV": 2.98}, {"charges": "+1/0", "above_valence_band_eV": 1.32, "below_conduction_band_eV": 2.12}, {"charges": "0/-1", "above_valence_band_eV": 1.59, "below_conduction_band_eV": 1.84}], "formation_energy_with_fermi_level_at_valence_band_top_eV": {"+3": -0.28, "+2": -0.23, "+1": 0.23, "0": 1.54, "-1": 3.14}, "formation_energy_with_fermi_level_in_mid_gap_eV": 1.42, "growth_for_these_energies": {"favours_the_defect": "most", "chemical_potentials_from_elements_at_0_K_eV": {"As": 0.0, "S": -0.93}, "in_equilibrium_with": ["elemental As", "solid Na₂S from the Materials Project"]}, "opposite_growth": {"chemical_potentials_from_elements_at_0_K_eV": {"As": -0.98, "S": -0.28}, "in_equilibrium_with": ["solid Na₂S from the Materials Project", "solid Na₃AsS₄ (structure by analogy)"], "adds_to_formation_energy_eV": 1.64}, "unpaired_electrons": {"+3": 0, "+2": 1, "+1": 0, "0": 1, "-1": 0}, "capture_of_a_carrier": {"charge_before": 0, "captures": "electron", "zero_phonon_line_eV": 1.84, "relaxation_energy_eV": 0.6, "mean_phonon_energy_meV": 29, "huang_rhys_factor": 20.5, "classical_barrier_to_nonradiative_capture_eV": 0.63, "emission_peak_if_radiative_eV": 1.23, "emission_width_at_300_K_eV": 0.44}}, "ground_state": {"method": "r²SCAN", "program": "our DFT code", "energy_above_hull_meV_per_atom": 0, "magnetic_order": "none"}, "notes_on_the_results": {"notes": ["Charges from +3 to −1 were calculated, in a supercell of 56 atoms whose images lie 12.1 Å apart. There, at one mean-value k-point, away from Γ, VASP relaxed 19 defect structures with PBEsol, and then, with r²SCAN, the best at each charge that the defect held. A relaxation stops, often at its first step in the second functional, once it is predicted to gain under 4 meV more in the first or 8 meV in the second, and that gain is counted. One that runs out of steps may have up to 50 meV left. The size correction (after Kumagai and Oba) uses a static permittivity of 9.9.", "Aligned by the mean electrostatic potential, HSE06's valence-band top lies 0.34 eV below r²SCAN's, and its conduction-band bottom 0.21 eV above r²SCAN's, whose gap is 2.88 eV with the supercell's settings. Unless it is said below, a deep level stays put while those edges move, so its depth changes by that edge's shift.", "At a charge of −1, it has 1 As at 2.34 Å and 6 Na at 2.88 to 3.06 Å, where S had 1 As at 2.26 Å and 6 Na at 2.83 to 3.13 Å. At a charge of 0, with one unpaired electron and 52% of the atoms' spin on one As, it has 1 As at 2.32 Å and 6 Na at 2.92 to 3.20 Å, where S had 1 As at 2.26 Å and 6 Na at 2.83 to 3.13 Å. At a charge of +1, it has 1 S at 2.29 Å, 1 As at 2.49 Å and 4 Na at 2.86 to 3.16 Å, where S had 1 As at 2.26 Å and 6 Na at 2.83 to 3.13 Å (of which 2 Na are now 3.09 to 3.56 Å away), and lies 0.4 Å off the site, and one S atom has moved 1.8 Å towards the defect's site. At a charge of +2, with one unpaired electron and 60% of the atoms' spin on one As, it has 1 S at 2.21 Å, 1 As at 2.60 Å and 1 Na at 3.06 Å, where S had 1 As at 2.26 Å and 6 Na at 2.83 to 3.13 Å (of which 5 Na are now 3.07 to 3.63 Å away), and lies 0.4 Å off the site, and one S atom has moved 1.8 Å towards the defect's site. At a charge of +3, it has 2 S at 2.28 Å, 1 As at 2.52 Å and 2 Na at 2.87 to 3.12 Å, where S had 1 As at 2.26 Å and 6 Na at 2.83 to 3.13 Å (of which 4 Na are now 3.40 to 4.39 Å away), and lies 0.9 Å off the site, and one S atom has moved 2.2 Å towards the defect's site.", "At a charge of 0 the defect can capture an electron from the conduction-band bottom, which frees 1.84 eV. The atoms then move, by 2.5 amu^½ Å in mass-weighted distance, and give 0.60 eV to phonons, so the emission peaks at 1.23 eV. Of that relaxation, 0.28 eV is the correction for the cell's size, mostly for the ions' polarisation beyond it. The motion and its forces are only those within the cell. By the forces that set off that motion, the phonons' mean energy is 29 meV, and so the Huang–Rhys factor is 20. That makes the band 0.31 eV wide at half its height in the cold, and 0.44 eV at 300 K. The two states' parabolas cross 0.63 eV up, which is the classical barrier to capture without light. Any error in HSE06's gap passes into these energies. Stiff modes rule the phonons' mean energy, so the Huang–Rhys factor is a lower bound. The electron is taken from its band's edge, though by this method it first traps itself in this crystal, by 0.75 eV, which would lower the zero-phonon line by as much. In our tests in GaN, this method's emission peaks were 0.15 to 0.9 eV too low.", "That near the valence-band top, and at so high a charge, (+3/+2) may not lie in the gap at all, given the error of the correction for the cell's size.", "With the Fermi level less than 0.12 eV above the valence-band top, or less than 0.30 eV below the conduction-band bottom, its energy is below zero, so it would form until it had pushed the Fermi level back.", "The size correction reaches 1.7 eV, so the energy at a charge of +3 is less sure. The level (+3/+2) lies inside r²SCAN's own valence band, and would leave the gap if it moved with that edge to HSE06's. By this method, the last hole at a charge of +3 and +2 is bound hardly more deeply, if at all, than one that traps itself in the perfect crystal, which gains 0.67 eV with its self-interaction avoided. So it may belong or pass to the host, and those charges may not be stable. Only the nearest neighbours are listed, so longer bonds may be left out. HSE06 often makes so wide a gap too narrow, by a few tenths of an eV or, in the widest, by over 2 eV, so levels may lie further from one edge or both than is given, and one just inside the true gap may be missed. The edges' error also passes into the formation energies of charged states, and of those with a shallow or localised carrier.", "The remaining notes are on the crystal's structure and ground state.", "Learned potentials relaxed some other structures of this formula and put them higher, and DFT didn't calculate them, so one may still be lower."], "on_the_method": {"known_error": "This sort of defect wasn't checked systematically, but donors' levels deeper than 0.1 eV were 0.4 eV from measured ones on average, and anion vacancies' 0.6 eV; formation energies were 0.5 eV off for Schottky and Frenkel pairs, nearly all in halides, and a like calculation of neutral oxygen vacancies was 0.8 eV off."}}, "run_times": {"this_property": ["Our DFT code, r²SCAN single point (28 atoms, 3×3×3 k-mesh): 9 s on 4 vCPUs (Intel Xeon 6975P-C).", "Our DFT code, HSE06 single point with band energies (28 atoms, 3×3×3 k-mesh, bands at 2 k-points): 3.1 min on 16 vCPUs (Intel Xeon).", "Our DFT code, r²SCAN single point with band energies (28 atoms, 32 k-points, bands at 4 k-points): 14 s on 4 vCPUs (AMD EPYC).", "Our DFT code, r²SCAN DFPT Γ-point phonons, permittivity and Born charges with their ground state (28 atoms, 32 k-points, further k-points of its own for the field's response): 88 s on 16 vCPUs (AMD EPYC).", "pydefect, finite-size charge corrections, 22 runs: 2 to 4 s each on 4 vCPUs (AMD EPYC), summing to 80 s.", "Its runs, timed or not, include those on the perfect crystal, and any on an element, but not those behind its hull of competing phases."]}}